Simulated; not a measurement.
{"formula": "Ta2Fe3Pt", "space_group": "P6_3/mmc", "property": "Bader charges", "method": {"name": "r²SCAN, with Bader's analysis of the density", "program": "our DFT code", "known_error": "In our tests on over 100 crystals, our DFT code's and VASP's mean charges of an element differed by 0.01 e in the median, and by about 0.3 e at most, in perchlorates, where our DFT code's match a calculation with all the electrons."}, "notes": ["A Bader charge is not an oxidation state: in a salt it's usually smaller, and in an alloy it also counts how the atoms share the space.", "Our own script averages the atoms' charges, and gives any maximum of the density on a bond between two like atoms of a non-metal or metalloid to those atoms.", "Electrons between the atoms, as in an electride, count as an atom's unless the density has a maximum there.", "The values leave out spin–orbit coupling.", "The remaining notes are on the crystal's structure and ground state.", "r²SCAN puts the magnetic metals Cr, Fe and Co too low in energy beside many of their compounds, so one that has been made can seem unstable, most of all where that element is among its competing phases.", "r²SCAN can give a metal moments that are too large, or that the real one lacks, and can choose the wrong order."], "caution": "The crystal's structure or ground state is in some doubt; see the notes after the results.", "structure": {"cell": {"a": 4.911, "c": 8.202}, "sites": [["Ta", "4f", "1/3", "2/3", 0.0613], ["Fe", "6h", 0.8264, 0.6528, 0.25], ["Pt", "2a", 0, 0, 0]], "relaxed_in": "r²SCAN", "starting_structure": "a calculated one from the Alexandria database"}, "values": {"mean_charges_e": {"Ta": 1.01, "Fe": -0.09, "Pt": -1.73}, "mean_basin_volumes_Å3": {"Ta": 15.1, "Fe": 12.0, "Pt": 19.6}}, "ground_state": {"method": "r²SCAN", "program": "our DFT code", "energy_above_hull_meV_per_atom": 57, "magnetic_order": "antiferromagnetic"}, "notes_on_the_results": {"notes": ["The remaining notes are on the crystal's structure and ground state.", "In its magnetic order, a distortion strains the crystal by up to 0.5% and shifts atoms by up to 0.02 Å, which is averaged out in the structure that is given."]}, "run_times": {"this_property": ["Our DFT code, r²SCAN single point with Bader charges (24 atoms, 240 k-points, spin-polarised): 2.2 min on 16 vCPUs (Intel Xeon)."]}}